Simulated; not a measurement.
{"formula": "Mg2VWO6", "space_group": "P2_1/c", "property": "relaxed structure and formation energy", "method": {"name": "r²SCAN+U (U = 1 eV on V and 3 eV on W)", "program": "dft", "known_error": "On oxides and halides with a U in our tests, it missed measured formation enthalpies by 0.03 eV per atom and volumes by 1% on average. Its competing phases and elements may have used any of our builds. Put on one zero, their energies agreed within 0.13 meV per atom in nine of ten, but about one magnetic run in fifty ended in another state."}, "notes": ["A learned potential took the relaxation's first steps, and DFT finished it. No distortion of lower symmetry was looked for, except any that an order of spins or orbitals brings, so the crystal may be unstable against one.", "The values with spin–orbit coupling rest on a further run, with no atom moved and the spins started along c. All the others leave it out.", "The hull is built from a list of measured and predicted phases of these elements, in the same method. Most of those were relaxed by a learned potential and then loosely by DFT, which in a few left the potential's cell as it was.", "The energies of the metals with a U, and of O₂, F₂ and Cl₂, each have a shift that is fitted to measured formation enthalpies.", "A label such as O1 counts that element's sites, in the structure's order.", "The formation energy is relative to hcp Mg, V's fitted energy, W's fitted energy and O₂'s fitted energy.", "The formation energy isn't corrected for spin–orbit coupling.", "The gap in r²SCAN+U may be too narrow, but a U on Mo or W can also open a gap in a crystal that is really a metal.", "The magnetic orders were compared without spin–orbit coupling, which is strong on W, and can change which is lowest.", "r²SCAN+U can choose the wrong magnetic order, or give one to a crystal that really has none."], "caution": "Some of these results are doubtful; see the notes after them.", "structure": {"cell": {"a": 5.155, "b": 5.27, "c": 9.129, "beta": 124.25}, "sites": [["Mg", "4e", 0.2483, 0.0469, 0.7471], ["V", "2a", 0, 0, 0], ["W", "2d", 0.5, 0, 0.5], ["O", "4e", 0.1083, 0.1841, 0.4338], ["O", "4e", 0.2689, 0.6914, 0.4332], ["O", "4e", 0.3754, 0.0725, 0.2508]], "relaxed_in": "r²SCAN+U (U = 1 eV on V and 3 eV on W)", "before_relaxation": {"source": "a calculated one from the Alexandria database", "space_group": "P2_1/c", "cell": {"a": 5.212, "b": 5.357, "c": 9.247, "beta": 123.5}, "sites": [["Mg", "4e", 0.2439, 0.0415, 0.7424], ["V", "2a", 0, 0, 0], ["W", "2d", 0.5, 0, 0.5], ["O", "4e", 0.1169, 0.1763, 0.4405], ["O", "4e", 0.2479, 0.6823, 0.425], ["O", "4e", 0.382, 0.083, 0.2575]]}}, "values": {"formation_energy_eV_per_atom": -2.559, "energy_above_hull_meV_per_atom": 94, "band_gap_eV": 1.16, "gap_is_direct": false, "least_direct_gap_eV": 1.28, "density_g_per_cm3": 6.15, "volume_Å3_per_atom": 10.25, "magnetic_order": "antiferromagnetic", "kind_of_order_is_decided_in_this_method": true, "net_moment_μB_per_formula_unit": 0.0, "band_gap_with_spin_orbit_eV": 1.14, "dimensions_of_bonding": 3, "is_polar": false, "nearest_neighbours_Å": {"W–O": 1.9, "V–O": 1.96, "Mg–O": 2.03}, "neighbours": {"Mg": "8 O (4 at 2.03 to 2.10 and 4 at 2.60 to 2.67 Å)", "V": "6 O (2 at 1.96, 2 at 2.04 and 2 at 2.06 Å) [VO₆ octahedron, angles 86 to 94°]", "W": "6 O (2 at 1.90, 2 at 2.00 and 2 at 2.02 Å) [WO₆ octahedron, angles 87 to 93°]", "O1": "1 V at 1.96 Å, 1 W at 2.00 Å and 3 Mg (1 at 2.04, 1 at 2.61 and 1 at 2.63 Å)", "O2": "1 W at 1.90 Å, 1 V at 2.06 Å and 3 Mg (1 at 2.07, 1 at 2.60 and 1 at 2.67 Å)", "O3": "1 W at 2.02 Å, 2 Mg at 2.03 and 2.10 Å and 1 V at 2.04 Å"}, "shortest_distances_of_other_pairs_Å": {"Mg–V": 3.03, "Mg–W": 3.06, "Mg–Mg": 3.68, "V–W": 3.69}, "lowest_mixture_of_other_formulas": [{"formula": "MgWO4", "space_group": "P2/c", "share_of_atoms": 0.5, "formation_energy_eV_per_atom": -2.603, "structure_is_from": "the Materials Project"}, {"formula": "MgV2O4", "space_group": "I4_1/a", "share_of_atoms": 0.35, "formation_energy_eV_per_atom": -2.7, "structure_is_from": "the Materials Project"}, {"formula": "MgO", "space_group": "Fm-3m", "share_of_atoms": 0.133, "formation_energy_eV_per_atom": -3.047, "structure_is_from": "the Materials Project"}, {"formula": "W", "share_of_atoms": 0.017}], "energy_above_that_mixture_meV_per_atom": 94}, "notes_on_the_results": {"notes": ["Through its 8 O, Mg shares faces with 1 V and 1 W, edges with 4 Mg, 2 V and 2 W, and corners with 6 Mg, 1 V and 1 W. Through its 6 O, V shares faces with 2 Mg, edges with 4 Mg, and corners with 2 Mg and 6 W. Through its 6 O, W shares faces with 2 Mg, edges with 4 Mg, and corners with 2 Mg and 6 V.", "Another structure of this formula, one from the Materials Project in space group R3, lies 17 meV per atom below the crystal. That structure has a formation energy of −2.576 eV per atom and 10.6 Å³ per atom, and is listed with 10 atoms in its primitive cell. On its own mesh of k-points, that structure's gap is 0.8 eV in r²SCAN+U (a full calculation may find another magnetic order, and a gap that differs by about 1 eV).", "The lowest calculated mixture of competing phases rests on the fitted energy of W, with which that metal's compounds are usually off by 0.1 eV for each of its atoms, and seldom by over 0.3. Alloys and other metal-rich compounds of W are left out in r²SCAN+U, and one of them might lower the mixture.", "Occupations of the d shells' natural orbitals, out of 1 for each spin, with U = 1 eV on V and 3 eV on W: V, majority 0.98, 0.97, 0.28, 0.21 × 2 and minority 0.22, 0.19, 0.11, 0.08, 0.07; W, majority 0.95, 0.39, 0.36, 0.35, 0.28 and minority 0.37, 0.35, 0.28, 0.25, 0.21.", "The electrons with a U may settle in several states, and this is the lowest that a search found in this cell.", "The band gap is indirect, from a point near k = (0.28, 0.33, −0.73) to Γ. The least direct gap lies at a point near k = (0.23, 0.26, −0.24). Here k is in the reciprocal axes of the conventional cell."]}, "run_times": {"relaxation_and_ground_state": ["The learned potential PET-OMat, first guess at the structure, which DFT may not use (20 atoms): 14 s on 4 vCPUs (AMD EPYC).", "r²SCAN+U single point, 9 runs (20 atoms): from 13 s (60 k-points, light settings) to 28 s (48 k-points, spin-polarised) on 4 vCPUs (AMD EPYC), summing to 2.8 min.", "r²SCAN+U single point, 16 runs (spin-polarised): from 7 s (20 atoms, 72 k-points, light settings) to 28 s (20 atoms, 200 k-points) on 16 vCPUs, summing to 4.5 min.", "r²SCAN+U search for the lowest filling of the orbitals, 2 runs (20 atoms, spin-polarised, light settings): 23 s (18 k-points) and 4.0 min (12 k-points) on 4 vCPUs (AMD EPYC).", "r²SCAN+U relaxation, 2 runs (20 atoms, spin-polarised): 21 s (54 k-points, 6 steps) and 27 s (96 k-points, 8 steps) on 16 vCPUs (AMD EPYC).", "r²SCAN+U single point with band energies, 4 runs (20 atoms, spin-polarised): from 13 s (36 k-points, bands at 20 k-points) to 38 s (200 k-points, bands at 156 k-points) on 16 vCPUs (AMD EPYC), summing to 1.9 min.", "r²SCAN+U+SOC single point with band energies (20 atoms, 36 k-points, bands at 20 k-points): 31 s on 16 vCPUs (AMD EPYC).", "Together these used 2.6 vCPU-hours."]}}